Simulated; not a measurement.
{"formula": "Ag2PO3F", "space_group": "C2/c", "property": "spin–orbit splittings at the band edges", "method": {"name": "r²SCAN with spin–orbit coupling", "program": "dft", "known_error": "In our tests on 11 semiconductors with no atom heavier than tellurium, r²SCAN's split-off energies were typically 5% under the measured ones (in Carrier and Wei, arXiv:cond-mat/0403409), while its gaps are usually too narrow, and its spin splittings have had only one test against measurement (Sakano et al., arXiv:1205.3005)."}, "notes": ["The bands, and so the gap, were made self-consistent with spin–orbit coupling, with no atom moved.", "The crystal has an inversion, which with time reversal keeps every level twofold, so no band's spins are split.", "The remaining notes are on the crystal's structure and ground state.", "r²SCAN puts Cu's and Ag's filled d levels too high, so such a compound's gap is typically 0.8 to 1.5 eV too narrow, and can close."], "values": {"r²SCAN_gap_without_the_coupling_eV": 1.39, "r²SCAN_gap_with_the_coupling_eV": 1.36, "valence_top_at": "Γ", "conduction_bottom_at": "Γ", "valence_spin_splitting_meV": 0, "valence_spin_splitting_coefficient_α_eV_Å": 0, "conduction_spin_splitting_meV": 0, "conduction_spin_splitting_coefficient_α_eV_Å": 0}, "structure": {"cell": {"a": 9.35, "b": 5.446, "c": 14.825, "beta": 84.83}, "sites": [["Ag", "4a", 0, 0, 0], ["Ag", "4e", 0, 0.0336, 0.25], ["Ag", "8f", 0.1255, 0.4466, 0.6768], ["P", "8f", 0.1947, 0.4506, 0.883], ["O", "8f", 0.0802, 0.2547, 0.8751], ["O", "8f", 0.1539, 0.1491, 0.1146], ["O", "8f", 0.1839, 0.3364, 0.3176], ["F", "8f", 0.1571, 0.4339, 0.4805]], "relaxed_in": "r²SCAN", "starting_structure": "a measured one from the Crystallography Open Database"}, "ground_state": {"method": "r²SCAN", "program": "dft", "energy_above_hull_meV_per_atom": 4, "magnetic_order": "none"}, "notes_on_the_results": {"notes": ["Without the coupling, neither edge is a threefold level that lies clear of the other bands, so no split-off energy is given."]}, "run_times": {"this_property": ["r²SCAN+SOC single point with band energies (28 atoms, 24 k-points, with a search for the band edges over many further k-points): 20 s on 16 vCPUs (AMD EPYC)."]}}